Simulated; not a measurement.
{"subject": "A step of wet etching: the Si–O bond of Si(CH₃)₂–O in the ring Si(CH₃)₂O(SiH₂O)₃, attacked in water by OH⁻, with 3 further water molecules", "context": "The cluster is a free molecule that stands for one site of a low-k organosilicate, with no lattice to hold it. The etchant is met in TMAH, KOH and ammonia baths. Clusters and etchants are crossed systematically, so this needn't be a workable etch, and one step's rate isn't a film's etch rate.", "cluster_smiles": "C[Si:1]1(C)O[SiH2]O[SiH2]O[SiH2][O:2]1", "etchant_smiles": "[OH-:3]", "numbered_atoms": "1 is the centre, 2 leaves it, and 3 or an atom like it attacks. Protons on N, O, S and halogens are free to move, so the names are of the starting forms.", "total_charge": -1, "method": {"search": "A learned potential (OrbMol-v2), with a correction for the solvent that we fitted to DFT, searched at random for the complexes, intermediates and saddles, with protons passing directly or by way of the other molecules. It kept only paths on which the named etchant breaks the named bond, though a water may bind the centre too, and which leave the cluster's other bonds whole. So an attack by another of the molecules, on another bond or on a capping group may be faster. Most of that search ran on a quicker network that we taught to copy the potential, which then refined the lowest. All structures are closed shells, so no path by way of radicals, or of the solid's own electrons and holes, was searched.", "structures_and_vibrations": "B3LYP-D4 in PySCF, in a C-PCM continuum of water with SMD's radii (but at least 2 Å for metals), then converged the lowest candidates, followed each saddle downhill to both its ends by relaxations in short steps, and gave the vibrations, by differences of its forces. Its basis is def2-SVP on H to F, and def2-TZVP on heavier atoms without the main groups' f functions, with diffuse functions on N, chalcogens and halogens. Every structure, vibration and energy here is from DFT or beyond. ", "energies": "Final energies are single points by PySCF, in the def2-TZVPD basis with density fitting, in SMD's continuum of water at 25 °C, with SMD18's radii for Br and I and at least 2 Å for each metal. Elements past Kr have def2's scalar-relativistic core potentials, and there is no other relativity, no spin–orbit coupling and no counterpoise correction. The second continuum is C-PCM, with 1.2 times the van der Waals radii (1.32 Å for H, and at least 2.4 Å for metals) and no surface tensions. The values in a vacuum are on the same structures. There most ions with two or more negative charges don't bind their last electrons, which only the basis holds in. CCSD(T) is a composite estimate of its basis limit in a vacuum, with ωB97M-V's solvation energy added: Hartree–Fock in quadruple zeta, MP2's correlation extrapolated from triple and quadruple zeta (both by PySCF), and Psi4's DLPNO-CCSD(T) less its local MP2 in triple zeta, with its normal cut-offs, but for a tight one on pairs and looser ones on triples. The bases are jun-cc-pV(n+d)Z for H, B to F and Al to Cl, cc-pwCVnZ for the d block, and aug-cc-pwCVnZ less its highest diffuse shell for the heavier p block, with core potentials from Cu on. The d block's outer cores and the heavier p block's d shells are correlated, and other cores are frozen. On 14 small reactions of ours, the local approximation was 0.014 eV (0.6% of their mean size) from canonical CCSD(T) on average, and at most 0.04 eV (3%), and bound every complex a little too weakly.", "charges_and_bond_orders": "Charges, Wiberg's bond orders (both in intrinsic atomic orbitals) and frontier levels are ωB97M-V's in SMD. Atoms are numbered by their lines in that point's own structure, and angles are in degrees.", "free_energies": "A free energy adds to each method's energy the zero-point and thermal terms of a rigid rotor and harmonic oscillator, with Grimme's free-rotor entropy for soft modes, at 1 mol/L. Each state is the lowest arrangement that was found for it, with no symmetry number or entropy of conformers, so values are for one bond. Changes of conformer and of hydrogen bonds, the moves of protons away from an intermediate's centre or within the reactants' and products' complexes, and a metal's uptake of water are all taken to be fast.", "barriers_and_rates": "The barrier is the largest rise in free energy along the path, from the separate reactants, their complex, or any intermediate that is reached before that rise's top. B3LYP-D4, with estimated thermal terms, judges which minima off the path are so reached. But where such a minimum seemed deep enough to raise the barrier, and its way in lay within about 30 kJ/mol of that top, ωB97M-V at 25 °C settles it for all methods. Every method's barrier is along the path that is lowest by ωB97M-V, which needn't be its own lowest. Rates are Eyring's, with no tunnelling or recrossing. The continuum is that of pure water at 25 °C at every temperature, which is a rough stand-in for a hot or concentrated bath, and its own entropy is counted in the energy. Bringing molecules together costs a gas's entropy here, so a barrier from the separate reactants probably grows too fast with temperature, by roughly 15 kJ/mol in 100 K, and these rates give no reliable activation energy."}, "known_errors": "These calculations missed their check against measurements, in every method. On 31 measured rates of molecules in water, ωB97M-V's barriers are 13 kJ/mol (17%) off on average, which is over a hundredfold in rate. It orders 49 of 53 clearly different pairs of molecules' rates rightly, but its differences are about as far off as the measured ones are large. Against 19 etch rates of Si, Ge and their compounds, each taken as one site's barrier, it's 27 kJ/mol (30%) off, and orders only 16 of 21 clear pairs rightly, so it doesn't predict selectivities. Its 22 activation energies are 30 kJ/mol (51%) too low on average. No molecule tested an oxidation, fluoride's attack on Si, or any bond of Si or Ge but Si–O, and nothing tested HfO₂, ZrO₂, a low-k film or any III–V compound but AlN. For Si–O bonds, ωB97M-V's barriers are 13 kJ/mol (19%) too high on average for four methylsiloxanes with H₃O⁺ and OH⁻, but 30 (30%) too low against six etch rates of silica. Water's own path also runs in such a bath, so a barrier above water's doesn't mean that this etchant slows the step. In our own tests, three new searches in place of the one, with an earlier and less thorough way of following them up, moved 102 barriers by 4 kJ/mol (6%) on average, 13 of them by over 10, and by at most 26. Converging and vibrating the structures again in a triple-zeta basis on every atom moved 21 smaller cases' barriers by 1.2 kJ/mol (1.4%) on average, and by at most 4. The forces leave out the grid's response. Adding it, on a finer grid, moved 34 structures' free energies by 0.3 kJ/mol on average (0.4% of a typical barrier), and by at most 3.", "separate_reactants": {"about": "The zero of every level is the cluster alone at 1 mol/L, and the etchant together with its waters at 1 mol/L, each in the continuum.", "cluster": {"centre": "Si2", "centre's_charge": 1.72, "centre's_neighbours": [{"atoms": "Si2–O10", "group": "O(Si), which leaves", "length_ang": 1.656, "bond_order": 0.71, "charge": -1.01, "hydrogen_bonds_accepted": 0}, {"atoms": "Si2–C1", "group": "CH₃", "length_ang": 1.853, "bond_order": 0.81, "charge": -0.93, "angle_from_the_leaving_atom": 109}, {"atoms": "Si2–C3", "group": "CH₃", "length_ang": 1.846, "bond_order": 0.83, "charge": -0.92, "angle_from_the_leaving_atom": 108}, {"atoms": "Si2–O4", "group": "O(Si)", "length_ang": 1.657, "bond_order": 0.71, "charge": -1.01, "hydrogen_bonds_accepted": 0, "angle_from_the_leaving_atom": 107}], "highest_filled_eV": -10.355, "lowest_empty_eV": 0.922}, "etchant_with_its_waters": {"molecules": "OH⁻ + 3 H₂O", "highest_filled_eV": -9.85}}, "mechanism": "associative: the centre takes a new group, and the bond breaks afterwards", "lowest_path_found": [{"point": "the reactants' complex", "molecules": "Si₄C₂H₁₂O₄ + OH⁻ + 3 H₂O", "free_energy_at_25_C_kJ_per_mol": {"ωB97M-V": 34.8, "PBE0-D3(BJ)": 39.3, "r²SCAN-D4": 33.7, "LC-ωPBE-D3(BJ)": 39.9, "ωB97M-V in C-PCM": 37.9}, "energy_without_thermal_terms_by_ωB97M-V_kJ_per_mol": -33.3, "centre": "Si2", "centre's_charge": 1.7, "centre's_neighbours": [{"atoms": "Si2–O10", "group": "O(Si), which leaves", "length_ang": 1.661, "bond_order": 0.7, "charge": -1.0, "hydrogen_bonds_accepted": 1}, {"atoms": "Si2–C1", "group": "CH₃", "length_ang": 1.845, "bond_order": 0.84, "charge": -0.91, "angle_from_the_leaving_atom": 108}, {"atoms": "Si2–C3", "group": "CH₃", "length_ang": 1.852, "bond_order": 0.82, "charge": -0.92, "angle_from_the_leaving_atom": 109}, {"atoms": "Si2–O4", "group": "O(Si)", "length_ang": 1.661, "bond_order": 0.7, "charge": -1.0, "hydrogen_bonds_accepted": 1, "angle_from_the_leaving_atom": 107}]}, {"point": "saddle 1", "what": "Between the two ends of its descents, Si2–O13 forms.", "unstable_mode_per_cm": "117i", "that_mode_mostly_changes": ["Si2–O13"], "free_energy_at_25_C_kJ_per_mol": {"ωB97M-V": 67.1, "PBE0-D3(BJ)": 73.7, "r²SCAN-D4": 65.5, "LC-ωPBE-D3(BJ)": 74.3, "ωB97M-V in C-PCM": 65.4}, "energy_without_thermal_terms_by_ωB97M-V_kJ_per_mol": -3.3, "centre": "Si2", "centre's_charge": 1.67, "centre's_neighbours": [{"atoms": "Si2–O10", "group": "O(Si), which leaves", "length_ang": 1.669, "bond_order": 0.69, "charge": -0.99, "hydrogen_bonds_accepted": 0}, {"atoms": "Si2–C1", "group": "CH₃", "length_ang": 1.868, "bond_order": 0.82, "charge": -0.9, "angle_from_the_leaving_atom": 115}, {"atoms": "Si2–C3", "group": "CH₃", "length_ang": 1.858, "bond_order": 0.83, "charge": -0.89, "angle_from_the_leaving_atom": 114}, {"atoms": "Si2–O4", "group": "O(Si)", "length_ang": 1.716, "bond_order": 0.62, "charge": -1.02, "hydrogen_bonds_accepted": 0, "angle_from_the_leaving_atom": 98}, {"atoms": "Si2–O13", "group": "OH", "length_ang": 2.513, "bond_order": 0.15, "charge": -0.9, "hydrogen_bonds_accepted": 2, "angle_from_the_leaving_atom": 81}], "other_imaginary_modes_counted_as_real_per_cm": ["28i"]}, {"point": "intermediate 1", "what": "an adduct", "molecules": "Si₄C₂H₁₃O₅⁻ + 3 H₂O", "free_energy_at_25_C_kJ_per_mol": {"ωB97M-V": 42.6, "PBE0-D3(BJ)": 54.6, "r²SCAN-D4": 47.7, "LC-ωPBE-D3(BJ)": 51.5, "ωB97M-V in C-PCM": 42.3}, "energy_without_thermal_terms_by_ωB97M-V_kJ_per_mol": -35.4, "centre": "Si2", "centre's_charge": 1.64, "centre's_neighbours": [{"atoms": "Si2–O10", "group": "O(Si), which leaves", "length_ang": 1.936, "bond_order": 0.4, "charge": -1.01, "hydrogen_bonds_accepted": 1}, {"atoms": "Si2–C1", "group": "CH₃", "length_ang": 1.885, "bond_order": 0.79, "charge": -0.89, "angle_from_the_leaving_atom": 92}, {"atoms": "Si2–C3", "group": "CH₃", "length_ang": 1.884, "bond_order": 0.8, "charge": -0.89, "angle_from_the_leaving_atom": 88}, {"atoms": "Si2–O4", "group": "O(Si)", "length_ang": 1.707, "bond_order": 0.66, "charge": -1.0, "hydrogen_bonds_accepted": 0, "angle_from_the_leaving_atom": 86}, {"atoms": "Si2–O13", "group": "OH", "length_ang": 1.815, "bond_order": 0.52, "charge": -0.91, "hydrogen_bonds_accepted": 1, "angle_from_the_leaving_atom": 171}], "imaginary_modes_counted_as_real_per_cm": ["15i"]}, {"point": "saddle 2", "what": "Between the two ends of its descents, Si2–O10 breaks.", "unstable_mode_per_cm": "110i", "that_mode_mostly_changes": ["Si2–O10"], "free_energy_at_25_C_kJ_per_mol": {"ωB97M-V": 50.4, "PBE0-D3(BJ)": 63.1, "r²SCAN-D4": 55.3, "LC-ωPBE-D3(BJ)": 61.3, "ωB97M-V in C-PCM": 50.1}, "energy_without_thermal_terms_by_ωB97M-V_kJ_per_mol": -27.9, "centre": "Si2", "centre's_charge": 1.66, "centre's_neighbours": [{"atoms": "Si2–O10", "group": "O(Si), which leaves", "length_ang": 2.35, "bond_order": 0.19, "charge": -1.04, "hydrogen_bonds_accepted": 1}, {"atoms": "Si2–C1", "group": "CH₃", "length_ang": 1.87, "bond_order": 0.81, "charge": -0.89, "angle_from_the_leaving_atom": 86}, {"atoms": "Si2–C3", "group": "CH₃", "length_ang": 1.867, "bond_order": 0.82, "charge": -0.89, "angle_from_the_leaving_atom": 82}, {"atoms": "Si2–O4", "group": "O(Si)", "length_ang": 1.672, "bond_order": 0.69, "charge": -1.0, "hydrogen_bonds_accepted": 0, "angle_from_the_leaving_atom": 80}, {"atoms": "Si2–O13", "group": "OH", "length_ang": 1.741, "bond_order": 0.61, "charge": -0.9, "hydrogen_bonds_accepted": 1, "angle_from_the_leaving_atom": 172}]}, {"point": "the products' complex", "molecules": "Si₄C₂H₁₃O₅⁻ + 3 H₂O", "free_energy_at_25_C_kJ_per_mol": {"ωB97M-V": -6.5, "PBE0-D3(BJ)": -6.6, "r²SCAN-D4": -11.8, "LC-ωPBE-D3(BJ)": -1.1, "ωB97M-V in C-PCM": -7.4}, "energy_without_thermal_terms_by_ωB97M-V_kJ_per_mol": -77.6, "centre": "Si2", "centre's_charge": 1.71, "centre's_neighbours": [{"atoms": "Si2–O10", "group": "O(Si), which leaves", "length_ang": 3.691, "bond_order": 0, "charge": -1.03, "hydrogen_bonds_accepted": 3}, {"atoms": "Si2–C1", "group": "CH₃", "length_ang": 1.857, "bond_order": 0.81, "charge": -0.92}, {"atoms": "Si2–C3", "group": "CH₃", "length_ang": 1.853, "bond_order": 0.82, "charge": -0.92}, {"atoms": "Si2–O4", "group": "O(Si)", "length_ang": 1.663, "bond_order": 0.69, "charge": -1.01, "hydrogen_bonds_accepted": 0}, {"atoms": "Si2–O11", "group": "OH", "length_ang": 1.647, "bond_order": 0.78, "charge": -0.92, "hydrogen_bonds_accepted": 1}]}], "barrier": {"at_25_C_kJ_per_mol": {"ωB97M-V": 67.1, "PBE0-D3(BJ)": 73.7, "r²SCAN-D4": 65.5, "LC-ωPBE-D3(BJ)": 74.3, "ωB97M-V in C-PCM": 65.4}, "range_over_the_methods_kJ_per_mol": 8.9, "that_range_as_percent_of_ωB97M-V's_barrier": 13, "by_ωB97M-V_it_runs": "from the separate reactants to saddle 1", "its_parts_by_ωB97M-V_kJ_per_mol": {"energy_in_a_vacuum": -70.3, "the_continuum": 67.0, "zero_point_energy": 11.2, "thermal_enthalpy": -3.1, "minus_T_times_entropy": 62.3}, "the_same_rise_by_the_structures'_B3LYP-D4_kJ_per_mol": 76.6}, "rates": [{"celsius": 25, "barrier_by_ωB97M-V_kJ_per_mol": 67.1, "log10_of_the_rate_per_second_with_1_mol_per_L_of_etchant": {"ωB97M-V": 1.0, "PBE0-D3(BJ)": -0.1, "r²SCAN-D4": 1.3, "LC-ωPBE-D3(BJ)": -0.2, "ωB97M-V in C-PCM": 1.3}, "log10_of_the_dilute_rate_constant_from_the_separate_reactants_by_ωB97M-V_L_per_mol_s": 1.0}, {"celsius": 80, "barrier_by_ωB97M-V_kJ_per_mol": 78.6, "log10_of_the_rate_per_second_with_1_mol_per_L_of_etchant": {"ωB97M-V": 1.2, "PBE0-D3(BJ)": 0.3, "r²SCAN-D4": 1.5, "LC-ωPBE-D3(BJ)": 0.2, "ωB97M-V in C-PCM": 1.5}}], "net_reaction": {"about": "That bond's reaction with the neutral reagent, between separate molecules in the continuum with no explicit water, each at 1 mol/L but for water, which is pure. Against eight measured equilibria, ωB97M-V's net reactions are 28 kJ/mol (109%) too favourable for the four in which HF replaces a borate's OH, and 6 (47%) off on average for the rest.", "smiles": "C[Si]1(C)O[SiH2]O[SiH2]O[SiH2]O1 + O >> C[Si](C)(O)O[SiH2]O[SiH2]O[SiH2]O", "free_energy_at_25_C_kJ_per_mol": {"ωB97M-V": 28.4, "PBE0-D3(BJ)": 25.8, "r²SCAN-D4": 24.9, "LC-ωPBE-D3(BJ)": 30.0, "CCSD(T)": 32.2, "ωB97M-V in C-PCM": 27.4}, "energy_without_thermal_terms_by_ωB97M-V_kJ_per_mol": -4.0}, "starts_in_the_search": 9556, "series": ["Si(CH₃)₂ in a ring of O and SiH₂, in which what changes is the ring's size", "Si(CH₃)₂–O in the ring Si(CH₃)₂O(SiH₂O)₃ with each etchant"], "structures_ang": {"the separate cluster": ["C -0.866 -1.973 -0.118", "Si -0.505 -0.448 -1.106", "C -1.063 -0.517 -2.865", "O -1.227 0.854 -0.381", "Si -1.560 1.551 1.056", "O -0.365 1.235 2.134", "Si 1.224 1.151 2.512", "O 2.022 0.245 1.409", "Si 2.450 -0.080 -0.141", "O 1.127 -0.163 -1.091", "H -1.951 -2.168 -0.083", "H -0.503 -1.863 0.917", "H -0.373 -2.853 -0.563", "H -0.570 -1.349 -3.394", "H -0.822 0.420 -3.391", "H -2.153 -0.674 -2.918", "H -2.810 0.995 1.613", "H -1.660 3.010 0.847", "H 1.346 0.486 3.823", "H 1.794 2.516 2.526", "H 3.317 1.004 -0.649", "H 3.150 -1.380 -0.139"], "the reactants' complex": ["C 2.929 -0.274 -0.240", "Si 1.365 -0.273 0.738", "C 1.592 -0.627 2.542", "O 0.635 1.208 0.557", "Si -0.507 2.156 1.257", "O -1.656 1.247 1.983", "Si -2.706 -0.006 1.977", "O -1.974 -1.376 1.468", "Si -1.042 -2.219 0.423", "O 0.341 -1.405 0.082", "O 1.192 2.351 -2.139", "O 0.763 -1.655 -2.863", "O -2.214 0.559 -1.206", "O -0.484 0.623 -3.165", "H 3.624 0.485 0.153", "H 2.737 -0.053 -1.300", "H 3.420 -1.258 -0.173", "H 2.247 0.129 3.004", "H 0.629 -0.621 3.078", "H 2.057 -1.617 2.684", "H -1.097 3.016 0.216", "H 0.127 2.966 2.319", "H -3.874 0.298 1.128", "H -3.118 -0.229 3.378", "H -0.696 -3.493 1.088", "H -1.764 -2.460 -0.839", "H 1.159 2.078 -1.207", "H 0.275 -0.783 -3.039", "H 0.544 1.714 -2.588", "H 0.758 -1.717 -1.893", "H -2.823 -0.166 -1.401", "H -1.572 0.574 -1.992", "H -0.869 0.829 -4.029"], "saddle 1": ["C -0.546 1.134 1.669", "Si -0.229 -0.429 0.697", "C 1.213 -1.548 1.047", "O -1.495 -1.431 1.278", "Si -3.013 -1.762 0.820", "O -3.842 -0.390 0.432", "Si -4.032 0.904 -0.547", "O -2.866 0.945 -1.696", "Si -1.292 0.611 -2.049", "O -0.682 -0.370 -0.908", "O 3.728 1.069 1.220", "O 2.294 -0.225 -2.268", "O 1.604 1.048 -0.181", "O 4.705 -0.568 -0.857", "H 0.324 1.389 2.294", "H -1.423 1.017 2.324", "H -0.726 1.990 1.000", "H 1.383 -1.580 2.137", "H 2.146 -1.242 0.561", "H 0.959 -2.572 0.728", "H -3.030 -2.650 -0.366", "H -3.728 -2.391 1.950", "H -3.949 2.127 0.280", "H -5.337 0.806 -1.231", "H -1.257 -0.098 -3.344", "H -0.569 1.897 -2.120", "H 2.834 1.101 0.693", "H 1.961 0.309 -1.440", "H 1.754 -1.028 -2.280", "H 3.530 0.574 2.028", "H 1.227 1.916 -0.378", "H 4.454 -0.028 -0.072", "H 3.900 -0.529 -1.422"], "intermediate 1": ["C 2.206 0.960 0.780", "Si 0.497 0.191 0.989", "C 0.287 -1.416 1.950", "O -0.757 0.979 0.141", "Si -1.140 1.280 -1.404", "O 0.133 1.896 -2.252", "Si 1.552 1.613 -3.014", "O 2.114 0.115 -2.680", "Si 1.806 -1.208 -1.724", "O 0.699 -0.885 -0.608", "O -1.526 -2.418 -0.744", "O -3.463 -1.148 0.887", "O 0.043 1.148 2.463", "O -2.440 0.336 3.061", "H 2.568 1.403 1.720", "H 2.961 0.238 0.434", "H 2.162 1.772 0.034", "H -0.678 -1.886 1.704", "H 0.318 -1.264 3.039", "H 1.072 -2.135 1.669", "H -2.177 2.337 -1.400", "H -1.647 0.092 -2.124", "H 2.533 2.616 -2.551", "H 1.343 1.720 -4.475", "H 3.118 -1.613 -1.160", "H 1.311 -2.281 -2.624", "H -0.704 -1.858 -0.719", "H -2.736 -1.554 0.366", "H -1.879 -2.291 -1.637", "H -1.521 0.680 2.862", "H -0.031 2.094 2.270", "H -2.994 1.127 3.132", "H -3.031 -0.641 1.610"], "saddle 2": ["C 2.192 0.930 0.805", "Si 0.464 0.317 1.176", "C 0.240 -1.366 1.951", "O -0.729 0.987 0.216", "Si -1.110 1.253 -1.340", "O 0.150 1.868 -2.202", "Si 1.525 1.606 -3.048", "O 2.098 0.097 -2.814", "Si 1.833 -1.240 -1.844", "O 0.694 -0.988 -0.766", "O -1.476 -2.441 -0.730", "O -3.422 -1.141 0.835", "O 0.049 1.221 2.604", "O -2.524 0.375 3.081", "H 2.579 1.538 1.637", "H 2.887 0.093 0.641", "H 2.205 1.556 -0.100", "H -0.725 -1.806 1.663", "H 0.263 -1.290 3.049", "H 1.030 -2.058 1.626", "H -2.139 2.319 -1.329", "H -1.649 0.068 -2.032", "H 2.530 2.593 -2.594", "H 1.239 1.785 -4.489", "H 3.170 -1.553 -1.262", "H 1.483 -2.341 -2.789", "H -0.635 -1.877 -0.770", "H -2.682 -1.557 0.337", "H -1.851 -2.388 -1.621", "H -1.612 0.743 2.959", "H 0.037 2.181 2.477", "H -3.103 1.151 3.106", "H -3.012 -0.636 1.569"], "the products' complex": ["C 2.147 -1.712 0.792", "Si 1.986 -0.056 -0.032", "C 3.584 0.593 -0.708", "O 1.453 1.011 1.127", "Si 0.299 1.990 1.713", "O -1.107 1.166 1.960", "Si -1.706 -0.183 2.692", "O -1.512 -1.495 1.746", "Si -1.815 -2.116 0.229", "O -1.449 -1.070 -0.924", "O 0.905 -0.103 -1.274", "O -1.892 -0.918 -3.556", "O -2.534 1.365 -0.779", "O -0.326 2.163 -2.356", "H 2.471 -2.481 0.073", "H 2.891 -1.666 1.605", "H 1.188 -2.030 1.230", "H 3.437 1.575 -1.186", "H 4.000 -0.097 -1.460", "H 4.328 0.711 0.097", "H 0.772 2.523 3.009", "H -0.014 3.075 0.764", "H -3.142 0.067 2.931", "H -0.971 -0.419 3.952", "H -3.259 -2.486 0.213", "H -1.003 -3.361 0.169", "H -0.011 -0.523 -1.115", "H -1.553 -0.032 -3.752", "H -1.750 -1.020 -2.575", "H -2.166 0.436 -0.827", "H -2.332 1.643 0.129", "H -1.154 2.028 -1.844", "H 0.235 1.420 -2.043"]}, "run_times": ["search by a learned potential (OrbMol-v2) plus a model of solvation (33 atoms): 858 s on 32 vCPUs (AMD EPYC).", "convergence of saddles, with the descents to their ends, by B3LYP-D4 in C-PCM water, in PySCF, 2 runs (33 atoms): 955 to 1,105 s each on 16 vCPUs (AMD EPYC).", "relaxation of the lowest candidates by B3LYP-D4 in C-PCM water, in PySCF, 4 runs (33 atoms): 49 to 693 s each on 16 vCPUs (AMD EPYC).", "vibrations by B3LYP-D4 in C-PCM water, in PySCF, 5 runs (33 atoms): 878 to 1,158 s each on 32 vCPUs (AMD EPYC).", "search by a learned potential (OrbMol-v2) plus a model of solvation, 3 runs (11 to 25 atoms): 298 to 451 s each on 16 vCPUs (AMD EPYC).", "relaxation of the lowest candidates by B3LYP-D4 in C-PCM water, in PySCF, 2 runs (22 to 25 atoms): 381 to 424 s each on 8 vCPUs (AMD EPYC, Intel Xeon).", "vibrations by B3LYP-D4 in C-PCM water, in PySCF, 2 runs (22 to 25 atoms): 471 to 725 s each on 16 vCPUs (AMD EPYC).", "relaxation of the lowest candidates by B3LYP-D4 in C-PCM water, in PySCF, 2 runs (3 to 11 atoms): 17 to 108 s each on 4 vCPUs (AMD EPYC).", "vibrations by B3LYP-D4 in C-PCM water, in PySCF, 2 runs (3 to 11 atoms): 7 to 101 s each on 4 vCPUs (AMD EPYC).", "search by a learned potential (OrbMol-v2) plus a model of solvation (3 atoms): 10 s on 4 vCPUs (AMD EPYC).", "def2-TZVPD single points in PySCF, in four functionals in SMD water, and in ωB97M-V also in C-PCM and a vacuum, 5 runs (33 atoms): 890 to 1,174 s each on 8 vCPUs (AMD EPYC, Intel Xeon).", "def2-TZVPD single points in PySCF, in four functionals in SMD water, and in ωB97M-V also in C-PCM and a vacuum, 4 runs (3 to 25 atoms): 18 to 870 s each on 4 vCPUs (AMD EPYC, Intel Xeon)."]}